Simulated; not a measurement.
{"formula": "Zr3TiS8", "space_group": "R-3m", "property": "refractive index and optical absorption", "method": {"name": "r²SCAN+rVV10 by independent particles, moved to HSE06's gap, without excitons, local fields, phonons or spin–orbit coupling", "program": "dft", "known_error": "In our tests on 54 crystals with direct gaps over 1.2 eV, it missed the refractive index measured below the gap by 3% on average, while Abbe numbers were about a quarter too high, and absorption near the edge was often only half the measured."}, "notes": ["Local fields would lower the index and the absorption most for light polarised perpendicular to its layers. In our tests on four layered semiconductors, that index less the one within the layers was 0.2 to 0.6 too high, so a large birefringence may be half the real one, and a small one many times too small or of the wrong sign.", "The onsets share the error of HSE06's gap. In our tests on 150 semiconductors to which it gave 1 to 4 eV, HSE06 missed the measured gap by 0.3 eV on average, and was up to about 1 eV too narrow in ionic ones."], "caution": "Some of these results are doubtful; see the notes after them.", "structure": {"cell": {"a": 7.235, "c": 17.923}, "sites": [["Zr", "9d", 0.5, 0, 0.5], ["Ti", "3b", 0, 0, 0.5], ["S", "6c", 0, 0, 0.2482], ["S", "18h", 0.16, 0.84, 0.5792]], "relaxed_in": "r²SCAN+rVV10", "starting_structure": "a calculated one from the Alexandria database"}, "values": {"refractive_index_at_long_wavelengths": 2.98, "electronic_permittivity": 8.91, "refractive_index_at_589_nm": 3.84, "refractive_index_at_589_nm_by_polarisation": {"across c": 4.16, "along c": 3.11}, "birefringence_at_long_wavelengths": 0.536, "birefringence_at_589_nm": 1.045, "abbe_number": null, "onset_of_direct_absorption_at_1_per_μm_eV": 1.65, "onset_above_band_gap_eV": 0.36, "onset_of_direct_absorption_at_10_per_μm_eV": 2.17, "direct_absorption_at_589_nm_per_μm": 7.9, "efficiency_of_an_ideal_solar_cell_0.5_μm_thick_by_direct_absorption_percent": 23.9}, "ground_state": {"method": "r²SCAN+rVV10", "program": "dft", "energy_above_hull_meV_per_atom": 26, "magnetic_order": "none"}, "notes_on_the_results": {"notes": ["Every transition is moved up by 0.51 eV, which makes the least direct gap 1.32 eV, as in HSE06. The band gap in HSE06 is 1.30 eV, and without phonons nothing is absorbed between the two.", "The transition across r²SCAN+rVV10's least direct gap, at Γ, is weak: its Kane energy 2|p|²/m is 0.02 eV, as a mean over polarisations (0.02 across c and 0.01 along c). That is summed over the 3 transitions within about 0.03 eV of the lowest. The first transition at that point whose mean Kane energy is 1 eV or more lies 0.72 eV higher.", "Direct absorption that is under 1 per μm, but can still matter in a thick piece, begins at the least direct gap of 1.32 eV.", "Some polarisation reaches 1 per μm at 1.59 eV, and at 2.10 eV all of them do, a spread of 0.51 eV. By axis, it is first reached at 1.59 eV across c and 2.10 eV along c.", "Up to 8 eV, the mean ε₂, smoothed, has peaks of 15 at 2.8 eV and 9.3 at 6.2 eV.", "Light of 589 nm lies above the direct gap, so the index there is the real part of a complex one, which we haven't tested and which can change fast with the wavelength. The mean index rises by 0.5414 from 656 to 486 nm, for an Abbe number of 5.2, which doesn't count, since the crystal absorbs at or near those wavelengths.", "Sunlight (AM1.5G) offers 35.9 mA/cm² above the band gap of 1.30 eV, of which a film 500 nm thick on a mirror, with no reflection at its front, absorbs 26.1. With only the radiative loss of a perfect absorber with that gap, a film's efficiency would be 23.9%.", "The remaining notes are on the crystal's structure and ground state.", "The crystal's relaxation began in space group C2/m with 12 atoms in the primitive cell, and ended within 0.03 Å of the higher symmetry of space group R-3m.", "At its size, the gap in r²SCAN+rVV10 is typically 20 to 40% too narrow, by our tests, and can be under half the real one."]}, "run_times": {"this_property": ["HSE06 single point with band energies (12 atoms, 60 k-points, bands at 6 k-points): 38 s on 16 vCPUs (AMD EPYC).", "r²SCAN+rVV10 single point with independent-particle optics, 2 runs (12 atoms, 5×5×5 k-mesh): 16 s (1 k-point for the optics, 38 empty bands) and 4.4 min (71 empty bands) on 16 vCPUs (AMD EPYC).", "Together these used 85 vCPU-minutes."]}}